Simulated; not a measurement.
{"material": "amorphous Zr₀.₇Nb₀.₃O₂.₁₅ on GaN", "family": "amorphous insulators on GaN and silicon carbide", "design": {"channel": "GaN", "host": "Zr", "guest": "Nb", "share": 0.3, "nitrogen": 0}, "what": "one periodic stack of amorphous Zr₀.₇Nb₀.₃O₂.₁₅ and GaN(0001), with two interfaces", "formula": "Ga120Nb10Zr23H18N120O80", "method": "Quenched from the melt with the learned potential PET-MAD, and partly relaxed in r²SCAN with the channel's inner planes held. The barriers use this stack's line-up, HSE06 edges for the channel, and dielectric-dependent PBE0 edges for the vibrating glass. The channel is two mirrored halves, whose backs are capped with hydrogen and face each other across a gap.", "check_against_measurements": {"summary": "Barriers for holes were compared with 18 photoemission values from three groups, mostly of simple oxides on GaN. A change of insulator within one group's values was 0.63 eV off, against 1.03 eV for predicting no change, but among the metal oxides alone it was hardly better than predicting no change. Barriers for electrons failed the same check (1.6 eV off, no better than no change), and oxynitrides, the interface's own dipole and the other properties are unchecked.", "properties": {"barrier for holes": {"bar": "missed, with an error in a change of 0.63 eV, where 0.5 was allowed and predicting no change gives 1.03", "least_change_taken_as_resolved": "0.65 eV"}}, "failed": {"barrier for electrons": "an error in a change of 1.63 eV, against a bar of 0.50 and 1.60 for predicting no change"}}, "known_limit": "Against 12 measured cases on GaN and SiC, ten of this method's conduction edges were within about 0.8 eV, as often high as low. MgO's was about 3 eV too low, and that of an oxide of Al and Ti 1.5 eV too high. So a change in the barrier for electrons between insulators was no better than predicting none.", "caveats": ["By our own rule, a cell is partly crystallised if its cations' strongest Bragg peak is over half a perfect crystal's. Glassy ones have 0.15 to 0.4 of it, and some lie between.", "The hybrid's gaps of these glasses can miss those of real films by about 2 eV either way. Silica's is 9.9 eV against a measured 8.9 (Afanas'ev and Stesmans, 2000), and MgO's barriers on GaN are 2.3 eV for holes and 0.1 for electrons, against a measured 1.2 and 2.8 (Supardan and colleagues, 2019)."], "against_photoemission": "This very pair wasn't compared. In the check's ZrO₂ on GaN, the insulator's conduction edge over the channel's valence edge is 0.32 eV below one group's measured value, and the barrier for holes is 0.75 eV above one group's measured value. This design may miss by another amount.", "quench_ps": 13.8, "partly_crystallised": false, "strongest_bragg_peak_of_the_cations": 0.351, "barriers_ev": {"electrons": 0.605, "holes": 1.295}, "r2scan_gap_at_one_k_point_ev": 2.388, "largest_force_left_ev_angstrom": 0.062, "structure_from_learned_potential": {"lattice_angstrom": [[9.567, 5.524, 0.0], [-9.567, 5.524, 0.0], [0.0, 0.0, 45.273]], "sites_fractional": [["Ga", 0.9985, 0.5035, 0.6196], ["Ga", 0.1659, 0.8391, 0.6215], ["Ga", 0.9942, 0.9993, 0.6183], ["Ga", 0.166, 0.3376, 0.6189], ["Ga", 0.3298, 0.6707, 0.6213], ["Ga", 0.3292, 0.1668, 0.6195], ["Ga", 0.4982, 0.4992, 0.6205], ["Ga", 0.6596, 0.8345, 0.6205], ["Ga", 0.4967, 0.0035, 0.6201], ["Ga", 0.6694, 0.3327, 0.6156], ["Ga", 0.8317, 0.6668, 0.6192], ["Ga", 0.832, 0.1671, 0.6186], ["N", 0.166, 0.6718, 0.6058], ["N", 0.3308, 0.0017, 0.6056], ["N", 0.1641, 0.168, 0.6047], ["N", 0.3359, 0.5064, 0.6065], ["N", 0.4946, 0.8361, 0.6058], ["N", 0.4983, 0.3327, 0.6056], ["N", 0.6639, 0.6686, 0.6066], ["N", 0.8263, 0.998, 0.6053], ["N", 0.6642, 0.164, 0.6043], ["N", 0.8336, 0.5029, 0.604], ["N", 0.9977, 0.8328, 0.6061], ["N", 0.9975, 0.3357, 0.6056], ["Ga", 0.1673, 0.668, 0.563], ["Ga", 0.3329, 0.9998, 0.5627], ["Ga", 0.1666, 0.1669, 0.5622], ["Ga", 0.3341, 0.5016, 0.5629], ["Ga", 0.499, 0.8336, 0.5629], ["Ga", 0.499, 0.333, 0.5623], ["Ga", 0.6662, 0.6671, 0.563], ["Ga", 0.832, 0.9993, 0.5623], ["Ga", 0.666, 0.1652, 0.5617], ["Ga", 0.8344, 0.5011, 0.5616], ["Ga", 0.0004, 0.833, 0.5627], ["Ga", 0.9997, 0.3339, 0.5624], ["N", 0.0, 0.5, 0.5482], ["N", 0.1667, 0.8333, 0.5482], ["N", 0.0, 0.0, 0.5482], ["N", 0.1667, 0.3333, 0.5482], ["N", 0.3333, 0.6667, 0.5482], ["N", 0.3333, 0.1667, 0.5482], ["N", 0.5, 0.5, 0.5482], ["N", 0.6667, 0.8333, 0.5482], ["N", 0.5, 0.0, 0.5482], ["N", 0.6667, 0.3333, 0.5482], ["N", 0.8333, 0.6667, 0.5482], ["N", 0.8333, 0.1667, 0.5482], ["Ga", 0.0, 0.5, 0.505], ["Ga", 0.1667, 0.8333, 0.505], ["Ga", 0.0, 0.0, 0.505], ["Ga", 0.1667, 0.3333, 0.505], ["Ga", 0.3333, 0.6667, 0.505], ["Ga", 0.3333, 0.1667, 0.505], ["Ga", 0.5, 0.5, 0.505], ["Ga", 0.6667, 0.8333, 0.505], ["Ga", 0.5, 0.0, 0.505], ["Ga", 0.6667, 0.3333, 0.505], ["Ga", 0.8333, 0.6667, 0.505], ["Ga", 0.8333, 0.1667, 0.505], ["N", 0.1667, 0.6667, 0.4909], ["N", 0.3333, 1.0, 0.4909], ["N", 0.1667, 0.1667, 0.4909], ["N", 0.3333, 0.5, 0.4909], ["N", 0.5, 0.8333, 0.4909], ["N", 0.5, 0.3333, 0.4909], ["N", 0.6667, 0.6667, 0.4909], ["N", 0.8333, 1.0, 0.4909], ["N", 0.6667, 0.1667, 0.4909], ["N", 0.8333, 0.5, 0.4909], ["N", 0.0, 0.8333, 0.4909], ["N", 1.0, 0.3333, 0.4909], ["Ga", 0.1667, 0.6667, 0.4476], ["Ga", 0.3333, 1.0, 0.4476], ["Ga", 0.1667, 0.1667, 0.4476], ["Ga", 0.3333, 0.5, 0.4476], ["Ga", 0.5, 0.8333, 0.4476], ["Ga", 0.5, 0.3333, 0.4476], ["Ga", 0.6667, 0.6667, 0.4476], ["Ga", 0.8333, 1.0, 0.4476], ["Ga", 0.6667, 0.1667, 0.4476], ["Ga", 0.8333, 0.5, 0.4476], ["Ga", 0.0, 0.8333, 0.4476], ["Ga", 1.0, 0.3333, 0.4476], ["N", 0.0, 0.5, 0.4335], ["N", 0.1667, 0.8333, 0.4335], ["N", 0.0, 0.0, 0.4335], ["N", 0.1667, 0.3333, 0.4335], ["N", 0.3333, 0.6667, 0.4335], ["N", 0.3333, 0.1667, 0.4335], ["N", 0.5, 0.5, 0.4335], ["N", 0.6667, 0.8333, 0.4335], ["N", 0.5, 0.0, 0.4335], ["N", 0.6667, 0.3333, 0.4335], ["N", 0.8333, 0.6667, 0.4335], ["N", 0.8333, 0.1667, 0.4335], ["Ga", 0.0, 0.5, 0.3903], ["Ga", 0.1667, 0.8333, 0.3903], ["Ga", 0.0, 0.0, 0.3903], ["Ga", 0.1667, 0.3333, 0.3903], ["Ga", 0.3333, 0.6667, 0.3903], ["Ga", 0.3333, 0.1667, 0.3903], ["Ga", 0.5, 0.5, 0.3903], ["Ga", 0.6667, 0.8333, 0.3903], ["Ga", 0.5, 0.0, 0.3903], ["Ga", 0.6667, 0.3333, 0.3903], ["Ga", 0.8333, 0.6667, 0.3903], ["Ga", 0.8333, 0.1667, 0.3903], ["N", 0.1667, 0.6667, 0.3761], ["N", 0.3333, 1.0, 0.3761], ["N", 0.1667, 0.1667, 0.3761], ["N", 0.3333, 0.5, 0.3761], ["N", 0.5, 0.8333, 0.3761], ["N", 0.5, 0.3333, 0.3761], ["N", 0.6667, 0.6667, 0.3761], ["N", 0.8333, 1.0, 0.3761], ["N", 0.6667, 0.1667, 0.3761], ["N", 0.8333, 0.5, 0.3761], ["N", 0.0, 0.8333, 0.3761], ["N", 1.0, 0.3333, 0.3761], ["H", 0.3333, 1.0, 0.3536], ["H", 0.1667, 0.1667, 0.3536], ["H", 0.3333, 0.5, 0.3536], ["H", 0.5, 0.8333, 0.3536], ["H", 0.6667, 0.6667, 0.3536], ["H", 0.6667, 0.1667, 0.3536], ["H", 0.8333, 0.5, 0.3536], ["H", 0.0, 0.8333, 0.3536], ["H", 1.0, 0.3333, 0.3536], ["Ga", 0.9989, 0.4994, 0.0015], ["Ga", 0.1668, 0.8339, 1.0], ["Ga", 0.9986, 0.0012, 0.9987], ["Ga", 0.1643, 0.334, 0.9982], ["Ga", 0.3331, 0.6642, 0.0002], ["Ga", 0.3301, 0.1674, 0.0013], ["Ga", 0.5054, 0.5042, 0.0007], ["Ga", 0.669, 0.8337, 0.0003], ["Ga", 0.498, 0.9947, 0.9981], ["Ga", 0.6652, 0.3292, 1.0], ["Ga", 0.837, 0.6669, 0.0003], ["Ga", 0.8343, 0.1674, 0.0018], ["N", 0.1666, 0.6664, 0.0144], ["N", 0.334, 0.001, 0.0133], ["N", 0.163, 0.1678, 0.014], ["N", 0.3332, 0.4964, 0.0134], ["N", 0.5012, 0.8306, 0.0142], ["N", 0.4995, 0.3334, 0.0145], ["N", 0.6714, 0.6696, 0.0147], ["N", 0.8335, 0.9998, 0.0145], ["N", 0.6636, 0.1618, 0.0139], ["N", 0.8312, 0.4976, 0.0143], ["N", 0.001, 0.8365, 0.014], ["N", 0.0012, 0.335, 0.0148], ["Ga", 0.167, 0.6669, 0.0573], ["Ga", 0.3339, 0.0001, 0.0568], ["Ga", 0.1657, 0.1669, 0.057], ["Ga", 0.333, 0.499, 0.0568], ["Ga", 0.5005, 0.8333, 0.057], ["Ga", 0.5001, 0.3335, 0.0573], ["Ga", 0.6675, 0.6674, 0.0574], ["Ga", 0.8336, 0.9996, 0.0573], ["Ga", 0.6657, 0.1656, 0.057], ["Ga", 0.8327, 0.4996, 0.0574], ["Ga", 0.0003, 0.8343, 0.057], ["Ga", 0.0008, 0.3336, 0.0576], ["N", 0.0, 0.5, 0.0715], ["N", 0.1667, 0.8333, 0.0715], ["N", 0.0, 0.0, 0.0715], ["N", 0.1667, 0.3333, 0.0715], ["N", 0.3333, 0.6667, 0.0715], ["N", 0.3333, 0.1667, 0.0715], ["N", 0.5, 0.5, 0.0715], ["N", 0.6667, 0.8333, 0.0715], ["N", 0.5, 0.0, 0.0715], ["N", 0.6667, 0.3333, 0.0715], ["N", 0.8333, 0.6667, 0.0715], ["N", 0.8333, 0.1667, 0.0715], ["Ga", 0.0, 0.5, 0.1147], ["Ga", 0.1667, 0.8333, 0.1147], ["Ga", 0.0, 0.0, 0.1147], ["Ga", 0.1667, 0.3333, 0.1147], ["Ga", 0.3333, 0.6667, 0.1147], ["Ga", 0.3333, 0.1667, 0.1147], ["Ga", 0.5, 0.5, 0.1147], ["Ga", 0.6667, 0.8333, 0.1147], ["Ga", 0.5, 0.0, 0.1147], ["Ga", 0.6667, 0.3333, 0.1147], ["Ga", 0.8333, 0.6667, 0.1147], ["Ga", 0.8333, 0.1667, 0.1147], ["N", 0.1667, 0.6667, 0.1289], ["N", 0.3333, 1.0, 0.1289], ["N", 0.1667, 0.1667, 0.1289], ["N", 0.3333, 0.5, 0.1289], ["N", 0.5, 0.8333, 0.1289], ["N", 0.5, 0.3333, 0.1289], ["N", 0.6667, 0.6667, 0.1289], ["N", 0.8333, 1.0, 0.1289], ["N", 0.6667, 0.1667, 0.1289], ["N", 0.8333, 0.5, 0.1289], ["N", 0.0, 0.8333, 0.1289], ["N", 1.0, 0.3333, 0.1289], ["Ga", 0.1667, 0.6667, 0.1721], ["Ga", 0.3333, 1.0, 0.1721], ["Ga", 0.1667, 0.1667, 0.1721], ["Ga", 0.3333, 0.5, 0.1721], ["Ga", 0.5, 0.8333, 0.1721], ["Ga", 0.5, 0.3333, 0.1721], ["Ga", 0.6667, 0.6667, 0.1721], ["Ga", 0.8333, 1.0, 0.1721], ["Ga", 0.6667, 0.1667, 0.1721], ["Ga", 0.8333, 0.5, 0.1721], ["Ga", 0.0, 0.8333, 0.1721], ["Ga", 1.0, 0.3333, 0.1721], ["N", 0.0, 0.5, 0.1862], ["N", 0.1667, 0.8333, 0.1862], ["N", 0.0, 0.0, 0.1862], ["N", 0.1667, 0.3333, 0.1862], ["N", 0.3333, 0.6667, 0.1862], ["N", 0.3333, 0.1667, 0.1862], ["N", 0.5, 0.5, 0.1862], ["N", 0.6667, 0.8333, 0.1862], ["N", 0.5, 0.0, 0.1862], ["N", 0.6667, 0.3333, 0.1862], ["N", 0.8333, 0.6667, 0.1862], ["N", 0.8333, 0.1667, 0.1862], ["Ga", 0.0, 0.5, 0.2295], ["Ga", 0.1667, 0.8333, 0.2295], ["Ga", 0.0, 0.0, 0.2295], ["Ga", 0.1667, 0.3333, 0.2295], ["Ga", 0.3333, 0.6667, 0.2295], ["Ga", 0.3333, 0.1667, 0.2295], ["Ga", 0.5, 0.5, 0.2295], ["Ga", 0.6667, 0.8333, 0.2295], ["Ga", 0.5, 0.0, 0.2295], ["Ga", 0.6667, 0.3333, 0.2295], ["Ga", 0.8333, 0.6667, 0.2295], ["Ga", 0.8333, 0.1667, 0.2295], ["N", 0.1667, 0.6667, 0.2436], ["N", 0.3333, 1.0, 0.2436], ["N", 0.1667, 0.1667, 0.2436], ["N", 0.3333, 0.5, 0.2436], ["N", 0.5, 0.8333, 0.2436], ["N", 0.5, 0.3333, 0.2436], ["N", 0.6667, 0.6667, 0.2436], ["N", 0.8333, 1.0, 0.2436], ["N", 0.6667, 0.1667, 0.2436], ["N", 0.8333, 0.5, 0.2436], ["N", 0.0, 0.8333, 0.2436], ["N", 1.0, 0.3333, 0.2436], ["H", 0.3333, 1.0, 0.2661], ["H", 0.1667, 0.1667, 0.2661], ["H", 0.3333, 0.5, 0.2661], ["H", 0.5, 0.8333, 0.2661], ["H", 0.6667, 0.6667, 0.2661], ["H", 0.6667, 0.1667, 0.2661], ["H", 0.8333, 0.5, 0.2661], ["H", 0.0, 0.8333, 0.2661], ["H", 1.0, 0.3333, 0.2661], ["O", 0.6989, 0.8411, 0.9586], ["O", 0.2396, 0.7518, 0.9089], ["Zr", 0.4999, 0.3369, 0.9396], ["Nb", 0.6717, 0.4702, 0.6773], ["O", 0.7762, 0.7614, 0.7278], ["O", 0.1403, 0.5347, 0.8271], ["Zr", 0.2451, 0.4696, 0.7952], ["O", 0.7298, 0.6332, 0.777], ["Zr", 0.4232, 0.7945, 0.9311], ["Nb", 0.6862, 0.1681, 0.686], ["Nb", 0.1685, 0.6286, 0.8673], ["O", 0.4595, 0.1541, 0.912], ["Zr", 0.1225, 0.1446, 0.7509], ["O", 0.0263, 0.7245, 0.7265], ["O", 0.1067, 0.5412, 0.7221], ["O", 0.8497, 0.1746, 0.9613], ["O", 0.6303, 0.4963, 0.9088], ["O", 0.6888, 0.3109, 0.8705], ["O", 0.3148, 0.1933, 0.9607], ["O", 0.3317, 0.3402, 0.9127], ["O", 0.1471, 0.8134, 0.96], ["Zr", 0.8062, 0.0161, 0.9316], ["O", 0.2419, 0.8085, 0.8545], ["O", 0.3692, 0.2242, 0.8588], ["Nb", 0.488, 0.8153, 0.6896], ["Nb", 0.5842, 0.8613, 0.8025], ["Nb", 0.373, 0.0155, 0.7779], ["O", 0.1957, 0.362, 0.7578], ["O", 0.3977, 0.0811, 0.8188], ["O", 0.569, 0.5129, 0.8574], ["O", 0.2107, 0.8542, 0.7704], ["O", 0.8175, 0.7173, 0.846], ["O", 0.134, 0.3321, 0.9567], ["Zr", 0.8837, 0.1238, 0.8105], ["Zr", 0.1557, 0.1526, 0.9301], ["Zr", 0.9876, 0.326, 0.7373], ["O", 0.3043, 0.1482, 0.6603], ["O", 0.5199, 0.4724, 0.6613], ["O", 0.8296, 0.8736, 0.9059], ["Zr", 0.5784, 0.3016, 0.7424], ["O", 0.4745, 0.9191, 0.7795], ["Nb", 0.9042, 0.7576, 0.7529], ["O", 0.8983, 0.0235, 0.8463], ["O", 0.3324, 0.6527, 0.9602], ["O", 0.0118, 0.4502, 0.7744], ["O", 0.515, 0.0586, 0.8647], ["O", 0.5098, 0.6573, 0.7809], ["O", 0.6953, 0.4986, 0.7185], ["O", 0.9665, 0.5655, 0.857], ["O", 0.331, 0.847, 0.7066], ["O", 0.7073, 0.3392, 0.6564], ["O", 0.2669, 0.1403, 0.779], ["Zr", 0.9323, 0.4934, 0.8143], ["O", 0.489, 0.6885, 0.7158], ["O", 0.6078, 0.8212, 0.6601], ["O", 0.112, 0.2533, 0.8141], ["O", 0.794, 0.2838, 0.7194], ["O", 0.1367, 0.9994, 0.8418], ["O", 0.8084, 0.2575, 0.9137], ["O", 0.8553, 0.6683, 0.9594], ["Zr", 0.9467, 0.9011, 0.8666], ["O", 0.5273, 0.6806, 0.9133], ["O", 0.0609, 0.4962, 0.9056], ["O", 0.8079, 0.1623, 0.6595], ["O", 0.7277, 0.4507, 0.8236], ["Zr", 0.6093, 0.5945, 0.8163], ["Zr", 0.263, 0.1992, 0.8214], ["O", 0.4788, 0.9498, 0.9589], ["O", 0.2021, 0.0902, 0.7145], ["O", 0.6612, 0.0414, 0.8217], ["Zr", 0.0405, 0.667, 0.9329], ["Zr", 0.7642, 0.5315, 0.8705], ["O", 0.391, 0.4243, 0.8127], ["O", 0.1794, 0.8594, 0.6631], ["O", 0.9837, 0.0079, 0.658], ["O", 0.3012, 0.5685, 0.8725], ["Zr", 0.3427, 0.038, 0.6927], ["O", 0.5497, 0.5201, 0.9608], ["O", 0.9985, 0.9396, 0.7642], ["O", 0.8433, 0.2849, 0.8194], ["O", 0.4203, 0.0923, 0.7391], ["O", 0.1794, 0.3377, 0.6585], ["O", 0.6351, 0.3049, 0.9602], ["O", 0.9693, 0.6468, 0.7825], ["O", 0.1443, 0.0105, 0.899], ["Zr", 0.7228, 0.6869, 0.932], ["O", 0.7585, 0.92, 0.7896], ["O", 0.5946, 0.2308, 0.7824], ["O", 0.8087, 0.63, 0.6599], ["O", 0.5626, 0.739, 0.8336], ["O", 0.9989, 0.0239, 0.9577], ["Nb", 0.1206, 0.6507, 0.7577], ["O", 0.6218, 0.9995, 0.7066], ["Zr", 0.5806, 0.609, 0.7434], ["Zr", 0.1409, 0.683, 0.6858], ["Nb", 0.6169, 0.151, 0.8992], ["O", 0.9388, 0.1662, 0.7666], ["O", 0.3209, 0.6951, 0.6627], ["Zr", 0.6228, 0.2117, 0.8282], ["O", 0.271, 0.649, 0.7739], ["O", 0.4985, 0.0285, 0.6617], ["O", 0.8999, 0.6744, 0.903], ["O", 0.0176, 0.5399, 0.6591], ["O", 0.6248, 0.9828, 0.9103], ["O", 0.0432, 0.2067, 0.7138], ["O", 0.9871, 0.488, 0.9596], ["Nb", 0.99, 0.3429, 0.9325], ["Zr", 0.1316, 0.1635, 0.6781], ["O", 0.543, 0.2363, 0.6976], ["Zr", 0.3014, 0.0263, 0.8694], ["Zr", 0.436, 0.5131, 0.8881], ["O", 0.4763, 0.4005, 0.7492], ["O", 0.9969, 0.1815, 0.9122]]}, "structure_after_r2scan": {"lattice_angstrom": [[9.567, 5.524, 0.0], [-9.567, 5.524, 0.0], [0.0, 0.0, 45.273]], "sites_fractional": [["Ga", 0.0006, 0.5028, 0.6199], ["Ga", 0.1685, 0.838, 0.6218], ["Ga", 0.9967, 0.9993, 0.6184], ["Ga", 0.1689, 0.3371, 0.6192], ["Ga", 0.3324, 0.6696, 0.6212], ["Ga", 0.3316, 0.1657, 0.6197], ["Ga", 0.502, 0.4989, 0.6208], ["Ga", 0.6622, 0.8337, 0.6202], ["Ga", 0.4996, 0.0023, 0.6201], ["Ga", 0.6714, 0.332, 0.6159], ["Ga", 0.8354, 0.6681, 0.6188], ["Ga", 0.8346, 0.1672, 0.6188], ["N", 0.1682, 0.671, 0.606], ["N", 0.3335, 0.0009, 0.6058], ["N", 0.1668, 0.1677, 0.6048], ["N", 0.3389, 0.5057, 0.6067], ["N", 0.497, 0.8352, 0.6057], ["N", 0.5006, 0.3321, 0.6058], ["N", 0.6668, 0.6681, 0.6065], ["N", 0.8288, 0.9981, 0.6053], ["N", 0.6667, 0.1638, 0.6045], ["N", 0.8358, 0.5026, 0.6042], ["N", 0.0016, 0.8337, 0.606], ["N", 0.0004, 0.3356, 0.6058], ["Ga", 0.1673, 0.6679, 0.563], ["Ga", 0.3332, 0.9997, 0.5628], ["Ga", 0.1669, 0.1669, 0.5623], ["Ga", 0.3345, 0.5015, 0.563], ["Ga", 0.4992, 0.8335, 0.5628], ["Ga", 0.4992, 0.333, 0.5624], ["Ga", 0.6665, 0.667, 0.5629], ["Ga", 0.8323, 0.9994, 0.5623], ["Ga", 0.6662, 0.1653, 0.5618], ["Ga", 0.8347, 0.501, 0.5617], ["Ga", 0.001, 0.8333, 0.5626], ["Ga", 0.0001, 0.3339, 0.5626], ["N", 0.0, 0.5, 0.5482], ["N", 0.1667, 0.8333, 0.5482], ["N", 0.0, 0.0, 0.5482], ["N", 0.1667, 0.3333, 0.5482], ["N", 0.3333, 0.6667, 0.5482], ["N", 0.3333, 0.1667, 0.5482], ["N", 0.5, 0.5, 0.5482], ["N", 0.6667, 0.8333, 0.5482], ["N", 0.5, 0.0, 0.5482], ["N", 0.6667, 0.3333, 0.5482], ["N", 0.8333, 0.6667, 0.5482], ["N", 0.8333, 0.1667, 0.5482], ["Ga", 0.0, 0.5, 0.505], ["Ga", 0.1667, 0.8333, 0.505], ["Ga", 0.0, 0.0, 0.505], ["Ga", 0.1667, 0.3333, 0.505], ["Ga", 0.3333, 0.6667, 0.505], ["Ga", 0.3333, 0.1667, 0.505], ["Ga", 0.5, 0.5, 0.505], ["Ga", 0.6667, 0.8333, 0.505], ["Ga", 0.5, 0.0, 0.505], ["Ga", 0.6667, 0.3333, 0.505], ["Ga", 0.8333, 0.6667, 0.505], ["Ga", 0.8333, 0.1667, 0.505], ["N", 0.1667, 0.6667, 0.4909], ["N", 0.3333, 1.0, 0.4909], ["N", 0.1667, 0.1667, 0.4909], ["N", 0.3333, 0.5, 0.4909], ["N", 0.5, 0.8333, 0.4909], ["N", 0.5, 0.3333, 0.4909], ["N", 0.6667, 0.6667, 0.4909], ["N", 0.8333, 1.0, 0.4909], ["N", 0.6667, 0.1667, 0.4909], ["N", 0.8333, 0.5, 0.4909], ["N", 0.0, 0.8333, 0.4909], ["N", 1.0, 0.3333, 0.4909], ["Ga", 0.1667, 0.6667, 0.4476], ["Ga", 0.3333, 1.0, 0.4476], ["Ga", 0.1667, 0.1667, 0.4476], ["Ga", 0.3333, 0.5, 0.4476], ["Ga", 0.5, 0.8333, 0.4476], ["Ga", 0.5, 0.3333, 0.4476], ["Ga", 0.6667, 0.6667, 0.4476], ["Ga", 0.8333, 1.0, 0.4476], ["Ga", 0.6667, 0.1667, 0.4476], ["Ga", 0.8333, 0.5, 0.4476], ["Ga", 0.0, 0.8333, 0.4476], ["Ga", 1.0, 0.3333, 0.4476], ["N", 0.0, 0.5, 0.4335], ["N", 0.1667, 0.8333, 0.4335], ["N", 0.0, 0.0, 0.4335], ["N", 0.1667, 0.3333, 0.4335], ["N", 0.3333, 0.6667, 0.4335], ["N", 0.3333, 0.1667, 0.4335], ["N", 0.5, 0.5, 0.4335], ["N", 0.6667, 0.8333, 0.4335], ["N", 0.5, 0.0, 0.4335], ["N", 0.6667, 0.3333, 0.4335], ["N", 0.8333, 0.6667, 0.4335], ["N", 0.8333, 0.1667, 0.4335], ["Ga", 0.0, 0.5, 0.3903], ["Ga", 0.1667, 0.8333, 0.3903], ["Ga", 0.0, 0.0, 0.3903], ["Ga", 0.1667, 0.3333, 0.3903], ["Ga", 0.3333, 0.6667, 0.3903], ["Ga", 0.3333, 0.1667, 0.3903], ["Ga", 0.5, 0.5, 0.3903], ["Ga", 0.6667, 0.8333, 0.3903], ["Ga", 0.5, 0.0, 0.3903], ["Ga", 0.6667, 0.3333, 0.3903], ["Ga", 0.8333, 0.6667, 0.3903], ["Ga", 0.8333, 0.1667, 0.3903], ["N", 0.1667, 0.6667, 0.3761], ["N", 0.3333, 1.0, 0.3761], ["N", 0.1667, 0.1667, 0.3761], ["N", 0.3333, 0.5, 0.3761], ["N", 0.5, 0.8333, 0.3761], ["N", 0.5, 0.3333, 0.3761], ["N", 0.6667, 0.6667, 0.3761], ["N", 0.8333, 1.0, 0.3761], ["N", 0.6667, 0.1667, 0.3761], ["N", 0.8333, 0.5, 0.3761], ["N", 0.0, 0.8333, 0.3761], ["N", 1.0, 0.3333, 0.3761], ["H", 0.3333, 1.0, 0.3536], ["H", 0.1667, 0.1667, 0.3536], ["H", 0.3333, 0.5, 0.3536], ["H", 0.5, 0.8333, 0.3536], ["H", 0.6667, 0.6667, 0.3536], ["H", 0.6667, 0.1667, 0.3536], ["H", 0.8333, 0.5, 0.3536], ["H", 0.0, 0.8333, 0.3536], ["H", 1.0, 0.3333, 0.3536], ["Ga", 0.999, 0.4992, 0.0016], ["Ga", 0.1666, 0.8335, 0.0002], ["Ga", 0.9989, 0.0011, 0.9989], ["Ga", 0.1643, 0.3339, 0.9983], ["Ga", 0.3333, 0.6641, 0.0001], ["Ga", 0.33, 0.1673, 0.0014], ["Ga", 0.5055, 0.5037, 0.0007], ["Ga", 0.6691, 0.8328, 0.0005], ["Ga", 0.4979, 0.9938, 0.9979], ["Ga", 0.665, 0.3286, 0.0001], ["Ga", 0.8368, 0.6664, 0.0004], ["Ga", 0.8341, 0.1674, 0.0018], ["N", 0.1669, 0.6661, 0.0144], ["N", 0.3344, 0.0009, 0.0132], ["N", 0.1631, 0.1677, 0.014], ["N", 0.3336, 0.4965, 0.0134], ["N", 0.5013, 0.8301, 0.0142], ["N", 0.4995, 0.333, 0.0145], ["N", 0.6715, 0.6689, 0.0147], ["N", 0.8337, 0.9999, 0.0144], ["N", 0.6635, 0.1612, 0.0138], ["N", 0.8313, 0.4972, 0.0143], ["N", 0.0008, 0.8362, 0.0141], ["N", 0.0011, 0.3347, 0.0148], ["Ga", 0.167, 0.6668, 0.0574], ["Ga", 0.334, 0.0001, 0.0568], ["Ga", 0.1656, 0.167, 0.0571], ["Ga", 0.333, 0.499, 0.0568], ["Ga", 0.5004, 0.8333, 0.057], ["Ga", 0.5, 0.3335, 0.0574], ["Ga", 0.6675, 0.6673, 0.0575], ["Ga", 0.8336, 0.9997, 0.0573], ["Ga", 0.6655, 0.1654, 0.057], ["Ga", 0.8327, 0.4996, 0.0574], ["Ga", 0.0001, 0.8343, 0.0571], ["Ga", 0.0008, 0.3336, 0.0576], ["N", 0.0, 0.5, 0.0715], ["N", 0.1667, 0.8333, 0.0715], ["N", 0.0, 0.0, 0.0715], ["N", 0.1667, 0.3333, 0.0715], ["N", 0.3333, 0.6667, 0.0715], ["N", 0.3333, 0.1667, 0.0715], ["N", 0.5, 0.5, 0.0715], ["N", 0.6667, 0.8333, 0.0715], ["N", 0.5, 0.0, 0.0715], ["N", 0.6667, 0.3333, 0.0715], ["N", 0.8333, 0.6667, 0.0715], ["N", 0.8333, 0.1667, 0.0715], ["Ga", 0.0, 0.5, 0.1147], ["Ga", 0.1667, 0.8333, 0.1147], ["Ga", 0.0, 0.0, 0.1147], ["Ga", 0.1667, 0.3333, 0.1147], ["Ga", 0.3333, 0.6667, 0.1147], ["Ga", 0.3333, 0.1667, 0.1147], ["Ga", 0.5, 0.5, 0.1147], ["Ga", 0.6667, 0.8333, 0.1147], ["Ga", 0.5, 0.0, 0.1147], ["Ga", 0.6667, 0.3333, 0.1147], ["Ga", 0.8333, 0.6667, 0.1147], ["Ga", 0.8333, 0.1667, 0.1147], ["N", 0.1667, 0.6667, 0.1289], ["N", 0.3333, 1.0, 0.1289], ["N", 0.1667, 0.1667, 0.1289], ["N", 0.3333, 0.5, 0.1289], ["N", 0.5, 0.8333, 0.1289], ["N", 0.5, 0.3333, 0.1289], ["N", 0.6667, 0.6667, 0.1289], ["N", 0.8333, 1.0, 0.1289], ["N", 0.6667, 0.1667, 0.1289], ["N", 0.8333, 0.5, 0.1289], ["N", 0.0, 0.8333, 0.1289], ["N", 1.0, 0.3333, 0.1289], ["Ga", 0.1667, 0.6667, 0.1721], ["Ga", 0.3333, 1.0, 0.1721], ["Ga", 0.1667, 0.1667, 0.1721], ["Ga", 0.3333, 0.5, 0.1721], ["Ga", 0.5, 0.8333, 0.1721], ["Ga", 0.5, 0.3333, 0.1721], ["Ga", 0.6667, 0.6667, 0.1721], ["Ga", 0.8333, 1.0, 0.1721], ["Ga", 0.6667, 0.1667, 0.1721], ["Ga", 0.8333, 0.5, 0.1721], ["Ga", 0.0, 0.8333, 0.1721], ["Ga", 1.0, 0.3333, 0.1721], ["N", 0.0, 0.5, 0.1862], ["N", 0.1667, 0.8333, 0.1862], ["N", 0.0, 0.0, 0.1862], ["N", 0.1667, 0.3333, 0.1862], ["N", 0.3333, 0.6667, 0.1862], ["N", 0.3333, 0.1667, 0.1862], ["N", 0.5, 0.5, 0.1862], ["N", 0.6667, 0.8333, 0.1862], ["N", 0.5, 0.0, 0.1862], ["N", 0.6667, 0.3333, 0.1862], ["N", 0.8333, 0.6667, 0.1862], ["N", 0.8333, 0.1667, 0.1862], ["Ga", 0.0, 0.5, 0.2295], ["Ga", 0.1667, 0.8333, 0.2295], ["Ga", 0.0, 0.0, 0.2295], ["Ga", 0.1667, 0.3333, 0.2295], ["Ga", 0.3333, 0.6667, 0.2295], ["Ga", 0.3333, 0.1667, 0.2295], ["Ga", 0.5, 0.5, 0.2295], ["Ga", 0.6667, 0.8333, 0.2295], ["Ga", 0.5, 0.0, 0.2295], ["Ga", 0.6667, 0.3333, 0.2295], ["Ga", 0.8333, 0.6667, 0.2295], ["Ga", 0.8333, 0.1667, 0.2295], ["N", 0.1667, 0.6667, 0.2436], ["N", 0.3333, 1.0, 0.2436], ["N", 0.1667, 0.1667, 0.2436], ["N", 0.3333, 0.5, 0.2436], ["N", 0.5, 0.8333, 0.2436], ["N", 0.5, 0.3333, 0.2436], ["N", 0.6667, 0.6667, 0.2436], ["N", 0.8333, 1.0, 0.2436], ["N", 0.6667, 0.1667, 0.2436], ["N", 0.8333, 0.5, 0.2436], ["N", 0.0, 0.8333, 0.2436], ["N", 1.0, 0.3333, 0.2436], ["H", 0.3333, 1.0, 0.2661], ["H", 0.1667, 0.1667, 0.2661], ["H", 0.3333, 0.5, 0.2661], ["H", 0.5, 0.8333, 0.2661], ["H", 0.6667, 0.6667, 0.2661], ["H", 0.6667, 0.1667, 0.2661], ["H", 0.8333, 0.5, 0.2661], ["H", 0.0, 0.8333, 0.2661], ["H", 1.0, 0.3333, 0.2661], ["O", 0.6999, 0.838, 0.959], ["O", 0.2392, 0.7529, 0.9092], ["Zr", 0.5002, 0.3357, 0.9395], ["Nb", 0.6892, 0.4784, 0.6767], ["O", 0.7815, 0.7489, 0.7258], ["O", 0.1388, 0.5277, 0.8283], ["Zr", 0.2367, 0.4543, 0.7963], ["O", 0.7378, 0.6251, 0.7757], ["Zr", 0.4246, 0.7927, 0.9308], ["Nb", 0.6884, 0.1587, 0.6865], ["Nb", 0.1679, 0.6257, 0.8679], ["O", 0.4606, 0.1517, 0.9125], ["Zr", 0.1247, 0.1339, 0.7509], ["O", 0.0371, 0.7173, 0.7254], ["O", 0.1131, 0.5322, 0.7227], ["O", 0.8497, 0.174, 0.9612], ["O", 0.6284, 0.4928, 0.9085], ["O", 0.6895, 0.3058, 0.8701], ["O", 0.3152, 0.1939, 0.9608], ["O", 0.3317, 0.3389, 0.9122], ["O", 0.1467, 0.8133, 0.9603], ["Zr", 0.8107, 0.0126, 0.9326], ["O", 0.2386, 0.8049, 0.855], ["O", 0.3737, 0.2182, 0.8589], ["Nb", 0.4925, 0.8079, 0.6892], ["Nb", 0.5892, 0.8528, 0.8023], ["Nb", 0.3777, 0.0079, 0.778], ["O", 0.1977, 0.3507, 0.7583], ["O", 0.3997, 0.0749, 0.8187], ["O", 0.5697, 0.5078, 0.8568], ["O", 0.2156, 0.8439, 0.7704], ["O", 0.8173, 0.7125, 0.8459], ["O", 0.1343, 0.3306, 0.957], ["Zr", 0.8853, 0.1165, 0.8117], ["Zr", 0.1574, 0.155, 0.9302], ["Zr", 0.9914, 0.3164, 0.7381], ["O", 0.3095, 0.1452, 0.6605], ["O", 0.534, 0.4764, 0.6613], ["O", 0.8319, 0.8711, 0.9064], ["Zr", 0.5871, 0.2916, 0.742], ["O", 0.4797, 0.913, 0.7796], ["Nb", 0.9093, 0.7457, 0.7512], ["O", 0.9003, 0.0195, 0.8479], ["O", 0.3329, 0.6531, 0.9601], ["O", 0.0224, 0.4425, 0.7755], ["O", 0.5148, 0.053, 0.8655], ["O", 0.5297, 0.6617, 0.7797], ["O", 0.7087, 0.4891, 0.718], ["O", 0.9652, 0.5615, 0.8571], ["O", 0.337, 0.8403, 0.7065], ["O", 0.7117, 0.3393, 0.6566], ["O", 0.2672, 0.1304, 0.7792], ["Zr", 0.9336, 0.4871, 0.8146], ["O", 0.4928, 0.6793, 0.7148], ["O", 0.6135, 0.8172, 0.6598], ["O", 0.1129, 0.2444, 0.8153], ["O", 0.7948, 0.2731, 0.7204], ["O", 0.139, 0.9956, 0.8425], ["O", 0.8082, 0.266, 0.9145], ["O", 0.8542, 0.6663, 0.9596], ["Zr", 0.9486, 0.895, 0.8671], ["O", 0.5297, 0.6786, 0.9132], ["O", 0.0624, 0.4967, 0.9059], ["O", 0.8127, 0.161, 0.6595], ["O", 0.7286, 0.4466, 0.823], ["Zr", 0.615, 0.5882, 0.8155], ["Zr", 0.2678, 0.1923, 0.8217], ["O", 0.4801, 0.9475, 0.9587], ["O", 0.2063, 0.0841, 0.7144], ["O", 0.6626, 0.0334, 0.8221], ["Zr", 0.0399, 0.6675, 0.9334], ["Zr", 0.7631, 0.5261, 0.8702], ["O", 0.391, 0.4192, 0.8122], ["O", 0.1835, 0.8536, 0.6634], ["O", 0.9896, 0.0066, 0.6581], ["O", 0.3037, 0.57, 0.8733], ["Zr", 0.3452, 0.031, 0.6928], ["O", 0.5497, 0.5183, 0.9608], ["O", 0.0007, 0.9269, 0.7629], ["O", 0.845, 0.2794, 0.8198], ["O", 0.4213, 0.0842, 0.7393], ["O", 0.184, 0.3353, 0.6588], ["O", 0.6357, 0.3054, 0.9603], ["O", 0.9736, 0.6352, 0.7811], ["O", 0.1456, 0.0102, 0.8997], ["Zr", 0.7224, 0.6837, 0.9317], ["O", 0.7681, 0.9149, 0.7916], ["O", 0.597, 0.2192, 0.7823], ["O", 0.8246, 0.6392, 0.6598], ["O", 0.562, 0.7292, 0.8333], ["O", 0.9998, 0.0239, 0.9579], ["Nb", 0.1304, 0.643, 0.7582], ["O", 0.6279, 0.9907, 0.7067], ["Zr", 0.5875, 0.6013, 0.7426], ["Zr", 0.145, 0.6764, 0.6863], ["Nb", 0.6192, 0.1499, 0.8998], ["O", 0.942, 0.158, 0.7674], ["O", 0.3251, 0.6896, 0.6625], ["Zr", 0.6241, 0.2023, 0.8283], ["O", 0.2787, 0.6397, 0.7752], ["O", 0.5036, 0.0211, 0.6617], ["O", 0.8976, 0.6707, 0.9028], ["O", 0.0198, 0.5341, 0.6596], ["O", 0.6326, 0.9861, 0.9109], ["O", 0.0453, 0.1985, 0.7141], ["O", 0.9888, 0.4891, 0.9599], ["Nb", 0.9895, 0.3427, 0.9329], ["Zr", 0.1371, 0.1612, 0.6783], ["O", 0.5468, 0.2213, 0.6977], ["Zr", 0.3026, 0.021, 0.8707], ["Zr", 0.4384, 0.5119, 0.8874], ["O", 0.4867, 0.3933, 0.7484], ["O", 0.9962, 0.182, 0.9126]]}, "definitions": "The barrier for holes is the channel's valence edge less the insulator's, and that for electrons is the insulator's conduction edge less the channel's. By our own rule, the glass's valence edge passes over one filled level for every 20 anions, which in oxides usually puts it 0.2 to 0.7 eV under the highest, and with nitrogen can put it further. Its conduction edge passes over up to as many empty levels that are spread over fewer than ten atoms.", "run_times": ["r²SCAN and HSE06 on the channel's crystal (4 atoms): 11 s on 16 vCPUs (Intel Xeon).", "melt, quench and vibrations of the glass with PET-MAD, 6 runs (104 atoms): 1,535 to 2,185 s each on 4 vCPUs (AMD EPYC).", "r²SCAN relaxation of the glass in the DFT code, 6 runs (104 atoms): 171 to 678 s each on 16 vCPUs (AMD EPYC, Intel Xeon).", "levels of the glass in the DFT code, once with HSE06 and twice with dielectric-dependent PBE0, 6 runs (104 atoms): 225 to 460 s each on 16 vCPUs (AMD EPYC, Intel Xeon).", "melt and quench of the insulator on the channel with PET-MAD, 10 runs (281 atoms): 625 to 1,730 s each on 16 vCPUs (AMD EPYC, Intel Xeon).", "r²SCAN relaxation of the stack in the DFT code, 10 runs (371 atoms): 413 to 655 s each on 16 vCPUs (AMD EPYC, Intel Xeon)."]}